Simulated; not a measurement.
{"material": "amorphous SiO₂/largely crystalline HfO₂ with an oxide layer of 50% Ba and 50% La, at 3.6×10¹⁴ cations/cm²", "family": "thinner and thicker dipole layers between amorphous silica and largely crystalline hafnia", "design": {"dopant": "La", "codopant": "Ba", "share": 50, "cations": 4}, "added_cations_1e14_per_cm2": {"Ba": 1.81, "La": 1.81}, "method": "Learned potentials made this structure. NEP89 quenched the two films, and PET-MAD relaxed them, and then, with every mass set to 25 u, melted the middle of the stack at 5000 K, held it at 3200 K for 4.5 ps, cooled it to 1400 K in 9 ps and then to 100 K, and relaxed it. r²SCAN at 500 eV (PAW, Γ point, dipole correction) then relaxed it for up to 12 steps, towards 0.12 eV/Å. Atoms tagged 0 stayed where the potentials put them, and those tagged 2 moved as one body. The undoped stacks' and crystalline oxides' values were calculated beforehand in the DFT code, with the same PAW files. A threshold shift is the vacuum step of a blank, which is the same stack with a layer of HfO₂, less this stack's. The blank's layer has as many cations as this one. What HSE06 adds to the blank is taken from a blank with eight. No cell was tested for whether bonds still join the silica to the hafnia.", "check_against_measurements": "At this dose the method failed its check. With La, Al and Y, mean shifts from the blank were 0.165 V off, where predicting no shift gives 0.166, though the three came out in the measured order. From the stack with no layer, which wasn't the check's zero, they were 0.05 V off. The measured values were interpolated or scaled from other doses, and the other elements and quantities are unchecked at this one. No measured shift was compared for Ba. Measured with La alone, in other stacks: −55 mV for each 10¹⁴/cm² (Suarez-Segovia et al., IEEE Electron Device Letters), and −0.35 V from a cap of unknown dose (Sato et al., VLSI Symposium 2008).", "limits": "There is no silicon channel, gate metal or fixed charge, and the layer was put at the interface by hand. The potentials have no explicit long-range electrostatics. PET-MAD's energies favour large dipoles more than r²SCAN's do, so it probably exaggerates differences between layers. The slab's free faces can set its gap. The melt's height is fixed by an assumed volume for each oxide, which the added thickness mostly repeats.", "note": "This is one small glass. Its step scatters from glass to glass by 0.6 to 1.2 V, depending on the layer, so only the mean of many is a prediction. A state's shares are as the DFT code divides it among the atoms, and another division would give other shares.", "zero_of_the_shifts": "The blank only adds HfO₂ to HfO₂, which should shift nothing, yet its vacuum step lies 0.21 ± 0.05 V from that of the stack with no layer, for an unknown cause. So the zero of these shifts is unsure by about that much, and those from the blank were mostly more negative than the measured ones.", "threshold_shift_of_all_cells_V": {"mean": -0.642, "standard_error": 0.069, "cells": 128, "mean_from_the_stack_with_no_layer": -0.429}, "r2SCAN": {"vacuum_step_hafnia_less_silica_eV": -0.784, "slab_gap_eV": 4.303, "highest_filled_state_shares": {"O": 0.94, "Si": 0.0, "Hf": 0.04, "La": 0.02, "Ba": 0.0}, "lowest_empty_state_shares": {"O": 0.41, "Si": 0.0, "Hf": 0.58, "La": 0.01, "Ba": 0.01}, "threshold_shift_V": -0.63, "largest_force_left_eV_per_angstrom": 0.98, "dopants": {"Ba": {"effective_coordination_number": 5.94, "oxygen_bond_angstrom": 2.829, "share_of_its_oxygens_on_Si": 0.54, "share_of_its_oxygens_on_Hf": 0.46}, "La": {"effective_coordination_number": 4.85, "oxygen_bond_angstrom": 2.396, "share_of_its_oxygens_on_Si": 0.55, "share_of_its_oxygens_on_Hf": 0.64}}, "Si_O_Si_bridges": 44, "oxygens_on_one_Si": 8, "O_O_bonds": 0}, "structure_from_the_learned_potentials": {"cell_angstrom": [10.5, 10.5, 28.0], "elements": "O O O O O Si Si Si Si O Si Si O O O O O O O O Si Si O O Si Si O O O O Si O O Si Si O O Si O O Si Si Si Si O Si O O O O O O Si Si O O O Si O O O O O Si O O O O O Si O O Hf O Hf Hf Hf Hf O O O O O O O O O O O Hf O O O O O O O O O O O O O O Hf Hf Hf O O O O O Hf Hf Hf O O O O O Hf Hf Hf Hf Hf Hf O Hf O Hf Hf O O O O O Hf Hf O O Hf O O O La O O O Ba La Ba O O", "tags": "011010011110010011100101011000111100001111111011100001110000000000111001221111211121211221222121121212211212212121211212122122221122111121222112111111111", "positions_angstrom": [[1.5, 6.109, 8.782], [8.527, 1.709, 12.238], [10.444, 9.326, 12.753], [9.453, 1.032, 5.455], [9.818, 6.795, 12.125], [4.208, 8.184, 6.46], [9.647, 2.476, 6.25], [9.108, 5.619, 11.241], [0.344, 8.133, 11.827], [3.965, 9.528, 10.907], [7.007, 4.284, 9.729], [3.072, 6.487, 8.648], [7.533, 4.379, 8.151], [9.868, 5.607, 9.821], [8.498, 3.562, 5.836], [2.8, 2.696, 7.774], [2.183, 1.485, 10.04], [0.607, 2.616, 11.787], [4.672, 7.733, 12.52], [9.347, 2.106, 7.813], [7.524, 4.675, 6.565], [9.755, 2.804, 12.618], [7.769, 8.031, 7.893], [3.112, 3.511, 11.418], [6.704, 9.218, 7.923], [0.137, 6.85, 9.125], [9.196, 4.311, 12.233], [3.265, 4.152, 5.69], [8.193, 6.123, 6.18], [9.105, 8.671, 5.653], [2.166, 2.143, 11.536], [4.185, 3.028, 14.938], [8.92, 0.589, 9.98], [5.384, 2.288, 14.1], [9.963, 10.041, 5.966], [0.976, 9.902, 5.447], [5.645, 8.907, 6.738], [2.952, 1.328, 8.638], [5.472, 2.833, 12.539], [2.675, 1.242, 12.713], [5.339, 6.494, 13.396], [3.56, 7.972, 11.328], [7.769, 1.402, 10.806], [4.661, 3.935, 11.659], [7.57, 5.499, 10.676], [2.338, 2.895, 6.217], [6.335, 0.604, 10.89], [3.641, 6.866, 10.148], [6.903, 6.244, 13.502], [3.351, 7.867, 7.813], [0.69, 3.065, 6.085], [9.98, 10.101, 7.588], [4.397, 5.188, 6.328], [5.142, 10.303, 10.056], [5.907, 9.094, 9.318], [4.518, 5.227, 12.681], [5.934, 4.643, 6.125], [2.359, 10.478, 6.062], [3.961, 5.355, 7.896], [3.424, 9.337, 5.64], [2.252, 0.192, 7.694], [2.692, 1.472, 5.467], [4.458, 0.77, 8.902], [8.807, 7.499, 6.786], [10.143, 7.243, 7.65], [4.354, 6.725, 5.713], [0.256, 8.103, 10.152], [7.597, 2.836, 10.129], [5.432, 4.211, 10.235], [9.003, 0.622, 8.37], [7.481, 0.161, 7.94], [2.062, 7.909, 12.02], [3.882, 4.891, 22.125], [5.032, 3.14, 22.549], [8.144, 8.356, 18.384], [5.438, 3.104, 16.914], [0.316, 6.833, 16.937], [0.249, 10.172, 17.386], [10.281, 3.149, 22.553], [1.5, 10.153, 18.945], [1.505, 6.617, 18.679], [9.608, 4.806, 16.722], [2.589, 3.147, 22.5], [9.578, 8.528, 16.755], [5.352, 4.891, 20.735], [9.263, 3.152, 18.634], [9.256, 6.646, 18.466], [5.351, 8.392, 20.733], [10.278, 10.148, 22.548], [5.507, 10.138, 17.345], [7.836, 10.147, 22.499], [7.878, 8.396, 20.541], [5.352, 1.394, 20.73], [6.9, 5.119, 16.721], [2.587, 10.144, 22.496], [9.568, 1.33, 16.828], [4.342, 4.91, 16.831], [2.631, 1.399, 20.541], [1.551, 1.335, 16.94], [2.629, 8.398, 20.536], [9.765, 2.806, 14.221], [5.029, 10.143, 22.546], [5.026, 6.641, 22.548], [1.747, 4.451, 16.827], [5.445, 6.745, 17.033], [1.217, 10.149, 21.023], [2.944, 1.408, 18.438], [7.88, 4.895, 20.544], [10.277, 6.645, 22.549], [4.02, 10.138, 18.773], [7.835, 6.65, 22.499], [6.894, 1.136, 16.868], [6.47, 3.143, 21.024], [8.127, 1.399, 18.414], [1.22, 3.15, 21.025], [9.252, 10.134, 18.738], [6.798, 8.452, 16.859], [7.881, 1.398, 20.542], [6.74, 10.117, 18.934], [7.839, 3.147, 22.5], [2.937, 4.865, 18.417], [3.879, 8.392, 22.122], [9.13, 8.396, 22.127], [8.137, 4.937, 18.349], [6.466, 6.643, 21.024], [9.133, 4.895, 22.128], [2.585, 6.648, 22.492], [3.885, 1.393, 22.124], [1.578, 8.613, 16.884], [0.258, 3.064, 17.262], [6.468, 10.144, 21.023], [0.101, 8.398, 20.737], [6.722, 3.156, 18.652], [4.386, 1.312, 16.94], [4.291, 8.538, 16.814], [4.038, 6.677, 18.536], [9.133, 1.398, 22.128], [2.916, 8.414, 18.403], [0.103, 1.402, 20.737], [2.63, 4.893, 20.539], [1.215, 6.647, 21.02], [1.027, 6.391, 15.181], [5.519, 0.688, 14.214], [0.101, 4.897, 20.735], [2.825, 5.018, 14.805], [6.656, 2.988, 14.958], [1.462, 3.102, 18.918], [6.72, 6.658, 18.818], [3.054, 9.894, 14.125], [8.22, 4.736, 14.686], [8.214, 0.363, 14.554], [4.028, 3.149, 18.569], [4.709, 6.611, 14.906]]}, "structure_after_r2SCAN": {"cell_angstrom": [10.5, 10.5, 28.0], "elements": "O O O O O Si Si Si Si O Si Si O O O O O O O O Si Si O O Si Si O O O O Si O O Si Si O O Si O O Si Si Si Si O Si O O O O O O Si Si O O O Si O O O O O Si O O O O O Si O O Hf O Hf Hf Hf Hf O O O O O O O O O O O Hf O O O O O O O O O O O O O O Hf Hf Hf O O O O O Hf Hf Hf O O O O O Hf Hf Hf Hf Hf Hf O Hf O Hf Hf O O O O O Hf Hf O O Hf O O O La O O O Ba La Ba O O", "tags": "011010011110010011100101011000111100001111111011100001110000000000111001221111211121211221222121121212211212212121211212122122221122111121222112111111111", "positions_angstrom": [[1.5, 6.109, 8.782], [8.59, 1.633, 12.192], [10.373, 9.344, 12.678], [9.453, 1.032, 5.455], [9.688, 6.83, 12.06], [4.208, 8.184, 6.46], [9.647, 2.476, 6.25], [9.06, 5.576, 11.23], [0.234, 8.127, 11.75], [3.912, 9.554, 10.867], [6.992, 4.22, 9.682], [3.072, 6.487, 8.648], [7.533, 4.379, 8.151], [9.829, 5.579, 9.812], [8.498, 3.562, 5.836], [2.8, 2.696, 7.774], [2.174, 1.428, 10.052], [0.403, 2.756, 11.488], [4.475, 7.713, 12.508], [9.347, 2.106, 7.813], [7.524, 4.675, 6.565], [9.727, 2.771, 12.571], [7.769, 8.031, 7.893], [2.888, 3.743, 10.924], [6.704, 9.218, 7.923], [0.116, 6.816, 9.112], [9.128, 4.302, 12.274], [3.265, 4.152, 5.69], [8.193, 6.123, 6.18], [9.105, 8.671, 5.653], [1.986, 2.41, 11.335], [4.258, 2.822, 14.571], [8.953, 0.54, 9.967], [5.157, 1.91, 13.558], [9.963, 10.041, 5.966], [0.976, 9.902, 5.447], [5.645, 8.907, 6.738], [2.952, 1.328, 8.638], [5.007, 2.55, 12.02], [2.379, 1.951, 12.802], [5.012, 6.377, 13.262], [3.453, 8.019, 11.291], [7.806, 1.353, 10.792], [4.488, 3.888, 11.266], [7.509, 5.404, 10.702], [2.338, 2.895, 6.217], [6.398, 0.506, 10.898], [3.606, 6.888, 10.139], [6.584, 6.407, 13.564], [3.351, 7.867, 7.813], [0.69, 3.065, 6.085], [9.98, 10.101, 7.588], [4.397, 5.188, 6.328], [5.134, 10.295, 10.058], [5.888, 9.083, 9.307], [4.559, 5.117, 12.305], [5.934, 4.643, 6.125], [2.359, 10.478, 6.062], [3.961, 5.355, 7.896], [3.424, 9.337, 5.64], [2.252, 0.192, 7.694], [2.692, 1.472, 5.467], [4.458, 0.77, 8.902], [8.807, 7.499, 6.786], [10.143, 7.243, 7.65], [4.354, 6.725, 5.713], [0.146, 8.105, 10.092], [7.579, 2.779, 10.111], [5.385, 4.141, 9.93], [9.003, 0.622, 8.37], [7.481, 0.161, 7.94], [1.933, 7.957, 11.914], [3.072, 4.417, 21.574], [4.222, 2.666, 21.999], [7.333, 7.911, 17.832], [4.615, 2.637, 16.676], [-0.451, 6.4, 16.365], [-0.596, 9.69, 16.802], [9.472, 2.676, 22.003], [0.663, 9.728, 18.388], [0.682, 6.079, 18.079], [8.915, 4.482, 16.167], [1.78, 2.674, 21.95], [8.743, 8.065, 16.149], [4.543, 4.417, 20.185], [8.483, 2.671, 17.853], [8.462, 6.23, 17.944], [4.542, 7.919, 20.183], [9.469, 9.675, 21.998], [4.647, 9.704, 16.84], [7.027, 9.673, 21.949], [7.069, 7.923, 19.991], [4.543, 0.92, 20.18], [6.109, 4.472, 16.294], [1.778, 9.67, 21.946], [8.692, 0.768, 16.161], [3.532, 4.463, 16.454], [1.822, 0.926, 19.991], [0.717, 0.789, 16.283], [1.82, 7.924, 19.986], [9.965, 2.718, 14.15], [4.22, 9.669, 21.996], [4.217, 6.167, 21.998], [1.136, 3.707, 16.191], [4.62, 6.27, 16.627], [0.408, 9.676, 20.473], [2.033, 0.94, 17.886], [7.071, 4.422, 19.994], [9.468, 6.172, 21.999], [3.195, 9.698, 18.26], [7.026, 6.176, 21.949], [5.968, 0.833, 16.403], [5.661, 2.67, 20.473], [7.341, 0.962, 17.857], [0.411, 2.676, 20.475], [8.439, 9.677, 18.182], [5.974, 8.054, 16.334], [7.072, 0.925, 19.992], [5.931, 9.672, 18.379], [7.03, 2.673, 21.95], [2.075, 4.363, 17.886], [3.07, 7.918, 21.572], [8.32, 7.922, 21.577], [7.426, 4.474, 17.849], [5.657, 6.169, 20.474], [8.324, 4.422, 21.578], [1.776, 6.174, 21.942], [3.076, 0.919, 21.574], [0.757, 8.168, 16.376], [-0.52, 2.561, 16.385], [5.659, 9.671, 20.473], [-0.708, 7.924, 20.187], [5.977, 2.682, 18.287], [3.446, 0.846, 16.349], [3.481, 8.071, 16.344], [3.198, 6.233, 18.093], [8.324, 0.925, 21.578], [2.103, 7.955, 17.875], [-0.706, 0.928, 20.187], [1.821, 4.419, 19.989], [0.406, 6.173, 20.47], [0.577, 5.873, 14.792], [4.909, 0.324, 13.653], [-0.708, 4.423, 20.185], [2.244, 4.412, 14.291], [6.707, 2.274, 13.973], [0.625, 2.595, 18.316], [5.938, 6.203, 18.282], [2.197, 10.18, 13.9], [7.456, 4.384, 14.294], [7.382, -0.392, 14.021], [3.219, 2.626, 18.146], [4.126, 6.109, 14.589]]}, "run_times": ["melt and quench of 2 cells with the learned potential PET-MAD, 64 runs (153 atoms): 1,863 to 4,908 s each on 4 vCPUs (AMD EPYC, Intel Xeon).", "r²SCAN relaxation, 128 runs (153 atoms): 119 to 816 s each on 16 vCPUs (AMD EPYC, Intel Xeon).", "HSE06 single point, 4 runs (153 atoms): 329 to 444 s each on 16 vCPUs (AMD EPYC)."]}